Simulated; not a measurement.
{"formula": "AgRh4Te8", "space_group": "F-43m", "property": "optical response and colour of a metal", "method": {"name": "r²SCAN+rVV10", "program": "dft", "known_error": "In our tests on 21 metals, its reflectance near 633 nm missed the measured one by 4 percentage points in the median, but by 19 to 28 in copper, TiN and AuAl₂, and in an earlier test by 38 in VN."}, "notes": ["The spectrum is that of independent particles, without local fields or spin–orbit coupling. The free electrons' damping isn't calculated, but taken as 0.1 eV. The transitions between bands are smeared by 0.1 eV, and their lifetimes, which would smooth peaks and dips, are left out.", "A reflectance is a flat surface's at normal incidence, and the colour is that of its mirror reflection in daylight. They and ε are means over polarisations. The film is free-standing and has that mean ε, and the sunlight is AM1.5G. The sphere is far smaller than the wavelength, and a value for a range is a mean over photon energy.", "The lowest plasmon is taken as the first energy at which ε₁ rises through zero with an ε₂ under 2, or under 5 if that zero is sharp. The strongest peak of energy loss can lie far higher. Over 8 eV ε₁ often grazes zero, so the plasmon can be many eV wide, and another zero could have counted. Its energy hasn't been tested against measurement."], "structure": {"cell": {"a": 11.097}, "sites": [["Ag", "4a", 0, 0, 0], ["Rh", "16e", 0.3769, 0.3769, 0.3769], ["Te", "16e", 0.1392, 0.1392, 0.1392], ["Te", "16e", 0.6146, 0.6146, 0.6146]], "relaxed_in": "r²SCAN+rVV10", "starting_structure": "a calculated one from the Alexandria database"}, "values": {"unscreened_plasma_energy_of_free_electrons_eV": 2.52, "lowest_plasmon_eV": 17.74, "interband_onset_eV": null, "reflectance_percent": {"450 nm": 47, "550 nm": 43, "633 nm": 44, "650 nm": 44}, "permittivity_at_633_nm": {"ε1": 6.3, "ε2": 15}, "interband_ε2": {"0.5 eV": 22, "0.75 eV": 35, "1 eV": 27, "1.25 eV": 9.2, "1.5 eV": 12, "2 eV": 15, "3 eV": 9.8, "5 eV": 5.6}, "colour_CIELAB": {"L*": 72, "a*": 1, "b*": -2, "C*": 2}, "sunlight_absorbed_by_an_opaque_piece_percent": 53, "daylight_through_a_10_nm_film_percent": 30, "absorption_of_a_small_sphere_in_water_um2_per_um3": {"400 to 700 nm": 17, "700 to 1350 nm": 7.8}, "mean_interband_ε2_from_800_to_2500_nm": 22}, "ground_state": {"method": "r²SCAN+rVV10", "program": "dft", "energy_above_hull_meV_per_atom": 71, "magnetic_order": "none"}, "notes_on_the_results": {"notes": ["The mean ε₁ first rises through zero at 0.47 eV, but with an ε₂ of 26 that is too damped to count as a plasmon. The lowest zero that is sharp, or has little loss, is the plasmon at 17.74 eV.", "Up to 8 eV, the mean ε₂ of the transitions between bands has local peaks of 40 at 0.8 eV and 15 at 2.0 eV. It is already over 1 at 0.3 eV, the lowest energy that is looked at, so no onset is given. A clear window, in which it stays under 1 just above the plasmon, is looked for only where the plasmon lies under 5 eV.", "Between 0.5 and 5 eV, a small sphere of it in water absorbs with its most prominent peak at 1.21 eV, where its cross-section for each volume is 13 μm² per μm³ and ε is −1.6 + 9.9i. By 5 eV that cross-section has risen further, to 55. The sphere's plasmon needs ε₁ near −3.5 and a small ε₂."]}, "run_times": {"this_property": ["r²SCAN+rVV10 single point with independent-particle optics (13 atoms, 6×6×6 k-mesh, 223 bands, k·p interpolation between the k-points): 4.3 min on 4 vCPUs (Intel Xeon)."]}}